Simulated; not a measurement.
{"formula": "Ba3InRu2O9", "space_group": "P-3m1", "property": "altermagnetism and spin splitting", "method": {"name": "r²SCAN", "program": "dft", "known_error": "Its classing of a given order agreed with a second analysis for all 137 antiferromagnets in our tests, so it is as sure as the calculated order and structure."}, "notes": ["These values belong to the calculated collinear order, which may well not be the real one, and another order would have others.", "The remaining notes are on the crystal's structure and ground state.", "Without a U, r²SCAN can turn an insulating oxide or halide with moments into a metal.", "r²SCAN can give a metal moments that are too large, or that the real one lacks, and can choose the wrong order."], "caution": "The crystal's structure or ground state is in some doubt; see the notes after the results.", "values": {"is_altermagnet": false, "largest_spin_moment_within_a_sphere_μB": 1.31}, "structure": {"cell": {"a": 5.76, "c": 7.071}, "sites": [["Ba", "1a", 0, 0, 0], ["Ba", "2d", "1/3", "2/3", 0.3323], ["In", "1b", 0, 0, 0.5], ["Ru", "2d", "1/3", "2/3", 0.8371], ["O", "3e", 0.5, 0, 0], ["O", "6i", 0.1737, 0.8263, 0.6772]], "relaxed_in": "r²SCAN", "starting_structure": "a calculated one from the Alexandria database"}, "ground_state": {"method": "r²SCAN", "program": "dft", "energy_above_hull_meV_per_atom": 18, "magnetic_order": "antiferromagnetic"}, "notes_on_the_results": {"notes": ["In the calculated order, spins are parallel out to 5.76 Å, and opposed in all of the Ru–Ru pairs at 5.81 Å and in none at 7.04 Å. The real crystal's pattern can be another.", "It isn't an altermagnet, since a translation takes one spin's atoms to the other's, which makes the two spins' bands the same at every k-point. None of the orders that were searched is one.", "The remaining notes are on the crystal's structure and ground state.", "The crystal lies 18 meV per atom above another structure of this formula, a measured one (COD 1528017) in space group P6_3/mmc.", "The ground state leaves out spin–orbit coupling, which is strong on Ru, and can change or remove the moments, and with them the order and any gap."]}}